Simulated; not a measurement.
{"material": "Ba₀.₅Ca₀.₅Zr₀.₇₅Ti₀.₂₅O₃/KSbO₃ on Ba₀.₅Pb₀.₅TiO₃(001)", "family": "junctions of perovskite oxides", "design": {"substrate": "Ba0.5Pb0.5TiO3", "face": "001", "first": "Ba0.5Ca0.5Zr0.75Ti0.25O3", "second": "KSbO3"}, "method": "PAW at 520 eV. Each layer is relaxed in r²SCAN as a strained bulk crystal. Its band edges are those of a dielectric-dependent hybrid, which is PBE0 with its share of exact exchange set once to the inverse of the layer's electronic permittivity in r²SCAN. r²SCAN adds the shifts from a finer k-mesh and from spin–orbit coupling. The potentials at the atoms of an r²SCAN superlattice line up the two layers, whose middles are held while the interfaces relax, and the barriers are the mean of its two interfaces'.", "check_against_measurements": {"summary": "The barrier for holes was compared with five measured junctions (Schafranek et al., 2011; Treske et al., 2015; Baniecki et al., 2017; Kim et al., 2019; Hoffmann et al., 2026), which are too few for a verdict. Two of the five are photoemission values that their authors think 0.3 and 0.4 eV too small, and two more junctions were left out since laboratories disagree. Its mean error was 0.58 eV in a value, more than the measured values' mean size of 0.34 eV, and 0.43 eV in a change between two junctions, which beats predicting no change (0.73 eV) only through one of the five. Two barriers calculated as 1.1 eV were measured as 0.16 and 0.30 eV, and one calculated as −0.54 eV as 0.15 eV. HSE06, which hadn't been chosen beforehand, did better on the same five, with 0.37 eV in a value and 0.16 eV in a change. The barrier for electrons did worse than predicting no change, with a mean error of 1.2 eV on six junctions, whose values were derived from valence offsets and gaps, or from tunnelling fits that their authors call underestimates (Kim et al., 2017 and 2019; Cho et al., 2021). Alloys and the gaps are unchecked.", "properties": {"barrier for holes": {"bar": "missed, with too few cases, an error in a change of 0.43 eV, against a bar of 0.35 and 0.73 for predicting no change, and an error in a value of 0.58 eV, against a bar of 0.17", "least_change_taken_as_resolved": "0.75 eV"}}, "failed": {"barrier for electrons": "an error in a change of 0.83 eV, against a bar of 0.13 and 0.27 for predicting no change"}}, "no_result": "A layer has next to no gap in r²SCAN, so it has no permittivity to set the hybrid by.", "run_times": ["r²SCAN relaxation of a strained layer in the DFT code, 4 runs (20 atoms): 31 to 57 s each on 16 vCPUs (AMD EPYC).", "r²SCAN bands and permittivity of a strained layer in the DFT code (20 atoms): 100 s on 16 vCPUs (AMD EPYC).", "r²SCAN bands and permittivity of a strained layer in the DFT code, with no result: 6 s on 16 vCPUs (AMD EPYC).", "r²SCAN relaxation of the superlattice (120 atoms): 392 s on 16 vCPUs (Intel Xeon)."]}